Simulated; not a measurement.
{"material": "amorphous SiO₂/largely crystalline HfO₂ with an oxide layer of 75% Ba and 25% Pb", "family": "dipole layers between amorphous silica and largely crystalline hafnia", "design": {"dopant": "Pb", "codopant": "Ba", "share": 75}, "added_cations_1e14_per_cm2": {"Ba": 5.44, "Pb": 1.81}, "method": "Learned potentials made this structure. NEP89 quenched the two films, and PET-MAD relaxed them, and then, with every mass set to 25 u, melted the middle of the stack at 5000 K, held it at 3200 K for 4.5 ps, cooled it to 1400 K in 9 ps and then to 100 K, and relaxed it. r²SCAN at 500 eV (PAW, Γ point, dipole correction) then relaxed it for up to 12 steps, towards 0.12 eV/Å. Atoms tagged 0 stayed where the potentials put them, and those tagged 2 moved as one body. The undoped stacks' and crystalline oxides' values were calculated beforehand in the DFT code, with the same PAW files. A threshold shift is the vacuum step of a blank, which is the same stack with a layer of HfO₂, less this stack's.", "check_against_measurements": "This method missed its check: for six elements, differences between mean shifts were 0.32 V off, where 0.25 was allowed and predicting no change gives 0.44. That supports a large change's direction, and not its size. The other quantities are unchecked. No measured shift was compared for Ba. No measured shift was compared for Pb.", "limits": "There is no silicon channel, gate metal or fixed charge, and the layer was put at the interface by hand. The potentials have no explicit long-range electrostatics. PET-MAD's energies favour large dipoles more than r²SCAN's do, so it probably exaggerates differences between layers. The slab's free faces can set its gap. The melt's height is fixed by an assumed volume for each oxide, which the added thickness mostly repeats.", "note": "This is one small glass. Its step scatters from glass to glass by 0.6 to 1.2 V, depending on the layer, so only the mean of many is a prediction. A state's shares are as the DFT code divides it among the atoms, and another division would give other shares.", "zero_of_the_shifts": "The blank only adds HfO₂ to HfO₂, which should shift nothing, yet its vacuum step lies 0.26 ± 0.05 V from that of the stack with no layer, for an unknown cause. So the zero of these shifts is unsure by about that much, and those from the blank were mostly more negative than the measured ones.", "threshold_shift_of_all_cells_V": {"mean": -1.368, "standard_error": 0.085, "cells": 128, "mean_from_the_stack_with_no_layer": -1.103}, "r2SCAN": {"vacuum_step_hafnia_less_silica_eV": 0.267, "slab_gap_eV": 3.564, "highest_filled_state_shares": {"Si": 0.02, "O": 0.77, "Hf": 0.04, "Pb": 0.17, "Ba": 0.01}, "lowest_empty_state_shares": {"Si": 0.25, "O": 0.71, "Hf": 0.0, "Pb": 0.0, "Ba": 0.03}, "threshold_shift_V": -2.183, "largest_force_left_eV_per_angstrom": 0.556, "dopants": {"Ba": {"effective_coordination_number": 4.9, "oxygen_bond_angstrom": 2.656, "share_of_its_oxygens_on_Si": 0.48, "share_of_its_oxygens_on_Hf": 0.52}, "Pb": {"effective_coordination_number": 4.03, "oxygen_bond_angstrom": 2.382, "share_of_its_oxygens_on_Si": 0.33, "share_of_its_oxygens_on_Hf": 0.67}}, "Si_O_Si_bridges": 44, "oxygens_on_one_Si": 8, "O_O_bonds": 0}, "structure_from_the_learned_potentials": {"cell_angstrom": [10.5, 10.5, 30.0], "elements": "Si Si O O Si O Si O O O O O Si O O O Si O O O O Si O O Si O O O O O Si O O O O O O Si O O Si O O O Si O O O O O O Si O Si O O O Si O Si Si O Si Si Si Si Si O Si O Si O O O O Hf O Hf O O Hf O O Hf Hf Hf O Hf Hf O Hf O O O O O O O O Hf Hf O O O Hf Hf O Hf O O O O O Hf O O Hf Hf O O O Hf O O O O O Hf O O O Hf Hf O O O O Hf Hf Hf O O O O O O Pb O Ba O Ba Ba O Pb O O Ba O Ba Ba", "tags": "1110110010101001010011110011100110001110111001110010000001111010000001102221222211111211211112222121222122122211211222111121112111222122112121211111111111111111", "positions_angstrom": [[8.524, 7.372, 11.668], [8.625, 6.695, 14.363], [9.444, 7.516, 10.28], [8.092, 8.083, 7.92], [0.024, 2.1, 9.043], [9.349, 7.526, 13.036], [3.524, 4.917, 7.946], [3.116, 3.634, 7.002], [10.042, 2.939, 13.237], [4.098, 6.416, 5.454], [4.263, 3.065, 11.646], [0.769, 2.7, 6.025], [10.192, 1.859, 11.987], [2.774, 8.664, 6.424], [2.64, 6.227, 7.587], [7.509, 1.728, 9.988], [5.498, 5.743, 6.086], [9.081, 5.19, 13.786], [1.29, 6.825, 5.498], [4.812, 10.078, 6.018], [3.114, 8.613, 10.618], [4.694, 3.489, 10.128], [2.854, 8.868, 13.345], [3.646, 0.601, 11.016], [6.309, 0.128, 6.212], [5.06, 5.32, 7.593], [5.017, 7.93, 12.229], [2.78, 6.425, 12.223], [3.537, 4.423, 9.486], [6.863, 2.955, 7.656], [2.055, 2.389, 6.981], [5.083, 2.156, 9.274], [9.374, 6.989, 15.74], [10.346, 6.828, 7.839], [1.585, 2.335, 8.539], [8.13, 5.674, 8.933], [8.777, 0.991, 12.051], [7.424, 1.785, 11.608], [6.022, 1.187, 12.157], [6.619, 6.899, 6.03], [8.573, 3.651, 13.569], [10.19, 0.558, 9.029], [6.023, 6.978, 9.938], [3.594, 10.123, 8.453], [2.75, 7.057, 6.193], [7.758, 5.95, 11.491], [6.072, 4.35, 10.219], [5.529, 9.523, 10.119], [6.418, 1.572, 5.453], [9.166, 7.465, 5.598], [7.666, 3.297, 12.218], [3.431, 10.082, 6.847], [10.021, 4.987, 6.088], [7.791, 7.989, 6.313], [2.642, 0.963, 6.483], [6.151, 4.342, 5.479], [6.517, 0.387, 7.797], [3.336, 7.898, 12.164], [7.456, 8.575, 11.551], [3.966, 9.893, 10.001], [4.387, 1.49, 12.189], [9.66, 3.036, 8.008], [6.961, 5.653, 10.077], [9.029, 7.041, 8.76], [10.364, 6.546, 6.228], [6.956, 3.012, 6.022], [6.589, 1.735, 8.683], [8.534, 3.008, 5.626], [9.867, 3.431, 6.433], [7.06, 6.934, 14.415], [5.987, 8.239, 10.964], [7.341, 9.453, 5.76], [6.011, 7.361, 24.541], [8.403, 9.11, 22.534], [3.204, 0.36, 24.488], [5.844, 3.041, 19.347], [5.682, 2.111, 22.73], [9.82, 0.357, 23.019], [6.01, 0.361, 24.541], [3.154, 9.112, 22.531], [1.442, 1.104, 17.785], [0.895, 0.872, 12.238], [9.62, 0.189, 20.75], [3.052, 2.221, 20.482], [0.016, 6.626, 17.36], [7.155, 9.11, 24.118], [4.384, 7.341, 20.932], [8.755, 2.127, 20.329], [4.569, 7.361, 23.014], [4.168, 5.417, 18.695], [3.492, 9.101, 20.166], [7.699, 3.245, 14.805], [9.54, 5.362, 18.564], [5.682, 5.61, 22.729], [3.153, 2.112, 22.532], [0.762, 0.358, 24.544], [3.153, 5.614, 22.532], [4.141, 6.336, 15.97], [8.452, 3.862, 24.493], [8.493, 5.672, 20.35], [1.907, 5.608, 24.119], [6.011, 3.862, 24.543], [0.432, 9.109, 22.731], [9.552, 2.529, 18.604], [7.156, 5.61, 24.119], [1.906, 2.108, 24.119], [7.014, 1.41, 19.608], [7.156, 2.11, 24.119], [0.761, 3.859, 24.547], [3.202, 3.861, 24.487], [1.91, 7.694, 20.403], [10.254, 8.328, 18.327], [8.403, 2.112, 22.535], [2.973, 5.06, 16.947], [9.821, 3.88, 20.903], [3.203, 7.361, 24.49], [9.819, 7.358, 23.019], [4.57, 3.862, 23.015], [4.207, 0.384, 20.908], [2.068, 4.112, 20.54], [4.548, 3.66, 20.864], [2.976, 5.903, 20.304], [0.431, 5.609, 22.732], [4.034, 2.04, 18.711], [9.669, 7.371, 20.902], [1.605, 5.743, 18.581], [0.43, 2.109, 22.734], [4.485, 1.938, 16.632], [1.661, 3.219, 17.514], [4.723, 8.777, 18.684], [0.763, 7.358, 24.544], [1.908, 9.107, 24.118], [9.819, 3.858, 23.02], [7.104, 6.832, 19.747], [8.452, 7.361, 24.494], [8.452, 0.359, 24.492], [5.785, 0.658, 16.006], [0.286, 8.922, 20.092], [4.57, 0.362, 23.016], [0.592, 3.868, 19.119], [5.681, 9.112, 22.728], [1.867, 10.005, 19.255], [8.403, 5.613, 22.534], [7.416, 3.935, 20.179], [1.339, 5.83, 16.024], [3.769, 1.287, 13.627], [1.78, 0.223, 14.346], [1.245, 1.928, 19.751], [8.164, 1.553, 16.62], [3.721, 3.602, 15.711], [5.017, 8.944, 15.064], [7.014, 9.312, 20.316], [6.004, 3.192, 17.415], [5.741, 6.88, 17.908], [2.937, 0.629, 16.551], [10.35, 2.701, 10.591], [5.508, 4.839, 14.279], [0.06, 0.594, 16.629], [1.412, 4.99, 13.643], [0.628, 9.513, 10.541]]}, "structure_after_r2SCAN": {"cell_angstrom": [10.5, 10.5, 30.0], "elements": "Si Si O O Si O Si O O O O O Si O O O Si O O O O Si O O Si O O O O O Si O O O O O O Si O O Si O O O Si O O O O O O Si O Si O O O Si O Si Si O Si Si Si Si Si O Si O Si O O O O Hf O Hf O O Hf O O Hf Hf Hf O Hf Hf O Hf O O O O O O O O Hf Hf O O O Hf Hf O Hf O O O O O Hf O O Hf Hf O O O Hf O O O O O Hf O O O Hf Hf O O O O Hf Hf Hf O O O O O O Pb O Ba O Ba Ba O Pb O O Ba O Ba Ba", "tags": "1110110010101001010011110011100110001110111001110010000001111010000001102221222211111211211112222121222122122211211222111121112111222122112121211111111111111111", "positions_angstrom": [[8.708, 7.328, 11.687], [9.146, 6.278, 14.202], [9.538, 7.501, 10.233], [8.092, 8.083, 7.92], [0.01, 1.97, 8.914], [9.654, 7.334, 12.963], [3.524, 4.917, 7.946], [3.116, 3.634, 7.002], [10.415, 2.403, 13.058], [4.098, 6.416, 5.454], [4.227, 3.063, 11.62], [0.769, 2.7, 6.025], [10.292, 1.32, 11.788], [2.774, 8.664, 6.424], [2.64, 6.227, 7.587], [7.581, 1.699, 9.921], [5.498, 5.743, 6.086], [9.72, 4.862, 13.464], [1.29, 6.825, 5.498], [4.812, 10.078, 6.018], [3.3, 8.576, 10.644], [4.719, 3.525, 10.137], [2.964, 8.53, 13.427], [3.766, 0.61, 10.94], [6.309, 0.128, 6.212], [5.06, 5.32, 7.593], [5.207, 8.027, 12.288], [3.2, 6.254, 12.03], [3.551, 4.441, 9.483], [6.863, 2.955, 7.656], [2.055, 2.389, 6.981], [5.11, 2.204, 9.268], [9.935, 6.474, 15.565], [10.346, 6.828, 7.839], [1.585, 2.335, 8.539], [8.13, 5.674, 8.933], [8.76, 0.719, 11.977], [7.567, 1.714, 11.545], [6.104, 1.308, 12.083], [6.619, 6.899, 6.03], [9.087, 3.354, 13.42], [10.199, 0.463, 8.581], [6.117, 6.998, 10.001], [3.594, 10.123, 8.453], [2.75, 7.057, 6.193], [7.899, 5.918, 11.492], [6.1, 4.37, 10.317], [5.681, 9.532, 10.102], [6.418, 1.572, 5.453], [9.166, 7.465, 5.598], [8.012, 3.169, 12.146], [3.431, 10.082, 6.847], [10.021, 4.987, 6.088], [7.791, 7.989, 6.313], [2.642, 0.963, 6.483], [6.151, 4.342, 5.479], [6.517, 0.387, 7.797], [3.557, 7.77, 12.163], [7.642, 8.537, 11.589], [4.104, 9.861, 10.003], [4.472, 1.477, 12.135], [9.66, 3.036, 8.008], [7.024, 5.658, 10.137], [9.029, 7.041, 8.76], [10.364, 6.546, 6.228], [6.956, 3.012, 6.022], [6.589, 1.735, 8.683], [8.534, 3.008, 5.626], [9.867, 3.431, 6.433], [7.576, 6.401, 14.329], [6.157, 8.278, 11.012], [7.341, 9.453, 5.76], [6.82, 6.568, 24.158], [9.212, 8.317, 22.151], [4.012, -0.433, 24.106], [6.633, 2.109, 19.058], [6.491, 1.318, 22.347], [10.629, -0.436, 22.636], [6.82, -0.432, 24.158], [3.963, 8.319, 22.149], [2.04, 0.376, 17.481], [0.84, 0.152, 11.735], [10.438, -0.599, 20.388], [3.785, 1.471, 20.122], [0.628, 5.924, 17.064], [7.964, 8.317, 23.736], [5.184, 6.596, 20.532], [9.598, 1.315, 19.93], [5.378, 6.568, 22.632], [4.828, 4.757, 18.305], [4.294, 8.357, 19.749], [8.3, 3.026, 14.736], [10.217, 4.568, 18.201], [6.491, 4.817, 22.346], [3.962, 1.319, 22.149], [1.57, -0.436, 24.162], [3.962, 4.821, 22.149], [4.627, 5.868, 15.687], [9.26, 3.069, 24.11], [9.219, 4.849, 20.003], [2.716, 4.815, 23.736], [6.82, 3.069, 24.16], [1.241, 8.316, 22.348], [10.373, 1.733, 18.183], [7.965, 4.817, 23.737], [2.715, 1.315, 23.736], [7.893, 0.533, 19.171], [7.965, 1.317, 23.737], [1.57, 3.066, 24.164], [4.011, 3.068, 24.104], [2.71, 6.962, 20.045], [10.982, 7.636, 18.022], [9.212, 1.319, 22.152], [3.585, 4.504, 16.618], [10.612, 3.103, 20.517], [4.012, 6.568, 24.108], [10.628, 6.565, 22.637], [5.379, 3.069, 22.632], [5.036, -0.4, 20.518], [2.861, 3.362, 20.136], [5.334, 2.862, 20.49], [3.74, 5.176, 19.955], [1.24, 4.816, 22.35], [4.757, 1.224, 18.384], [10.448, 6.556, 20.518], [2.255, 5.055, 18.263], [1.24, 1.316, 22.351], [5.043, 1.419, 16.31], [2.424, 2.474, 17.173], [5.476, 8.021, 18.209], [1.572, 6.565, 24.161], [2.717, 8.314, 23.735], [10.628, 3.065, 22.637], [7.845, 6.006, 19.374], [9.261, 6.568, 24.111], [9.261, -0.434, 24.109], [6.303, 0.2, 15.54], [1.072, 8.149, 19.784], [5.38, -0.431, 22.633], [1.342, 3.158, 18.758], [6.49, 8.318, 22.346], [2.63, 9.272, 18.897], [9.212, 4.82, 22.151], [8.197, 3.067, 19.842], [1.879, 5.126, 15.679], [3.844, 1.246, 13.542], [1.926, -0.057, 14.123], [1.952, 1.197, 19.438], [8.742, 0.95, 16.197], [4.485, 3.146, 15.439], [5.047, 8.459, 15.343], [7.838, 8.475, 19.931], [6.688, 2.474, 17.182], [6.528, 6.017, 17.514], [3.522, -0.019, 16.183], [10.36, 2.338, 10.5], [6.017, 4.509, 13.913], [0.678, -0.138, 16.264], [1.978, 4.467, 13.254], [0.918, 9.225, 9.643]]}, "run_times": ["melt and quench of 2 cells with the learned potential PET-MAD, 64 runs (160 atoms): 2,989 to 5,808 s each on 4 vCPUs (AMD EPYC, Intel Xeon).", "r²SCAN relaxation, 128 runs (160 atoms): 133 to 1,210 s each on 16 vCPUs (AMD EPYC, Intel Xeon).", "HSE06 single point, 4 runs (160 atoms): 426 to 1,100 s each on 16 vCPUs (AMD EPYC, Intel Xeon)."]}